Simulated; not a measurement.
{"formula": "TiW2Se2S4", "space_group": "P3m1", "property": "optical response and colour of a metal", "method": {"name": "r²SCAN+rVV10", "program": "dft", "known_error": "In our tests on 21 metals, its reflectance near 633 nm missed the measured one by 4 percentage points in the median, but by 19 to 28 in copper, TiN and AuAl₂, and in an earlier test by 38 in VN."}, "notes": ["The spectrum is that of independent particles, without local fields or spin–orbit coupling. The free electrons' damping isn't calculated, but taken as 0.1 eV. The transitions between bands are smeared by 0.1 eV, and their lifetimes, which would smooth peaks and dips, are left out.", "A reflectance is a flat surface's at normal incidence, and the colour is that of its mirror reflection in daylight. They and ε are means over polarisations. The film is free-standing and has that mean ε, and the sunlight is AM1.5G. The sphere is far smaller than the wavelength, and a value for a range is a mean over photon energy.", "Local fields would change ε most for light polarised perpendicular to its layers."], "caution": "Some of these results are doubtful; see the notes after them.", "values": {"unscreened_plasma_energy_of_free_electrons_eV": null, "polarisation_of_plasmon_and_onset": "none, as they are those of the mean ε", "lowest_plasmon_eV": null, "interband_onset_eV": 0.39, "reflectance_percent": {"450 nm": 37, "550 nm": 33, "633 nm": 31, "650 nm": 31}, "permittivity_at_633_nm": {"ε1": 11, "ε2": 3.9}, "interband_ε2": {"0.5 eV": 8.6, "0.75 eV": 8.3, "1 eV": 3.3, "1.25 eV": 3.0, "1.5 eV": 3.8, "2 eV": 3.7, "3 eV": 11, "5 eV": 10}, "colour_CIELAB": {"L*": 64, "a*": -1, "b*": -5, "C*": 6}, "sunlight_absorbed_by_an_opaque_piece_percent": 67, "daylight_through_a_10_nm_film_percent": 52, "width_of_hyperbolic_range_eV": 0.0, "absorption_of_a_small_sphere_in_water_um2_per_um3": {"400 to 700 nm": 4.3, "700 to 1350 nm": 2.3}, "mean_interband_ε2_from_800_to_2500_nm": 5.8}, "structure": {"cell": {"a": 3.255, "c": 19.455}, "sites": [["Ti", "1a", 0, 0, 0], ["W", "1a", 0, 0, 0.3545], ["W", "1b", "1/3", "2/3", 0.6717], ["Se", "1b", "1/3", "2/3", 0.0853], ["Se", "1b", "1/3", "2/3", 0.9146], ["S", "1a", 0, 0, 0.5929], ["S", "1a", 0, 0, 0.7506], ["S", "1b", "1/3", "2/3", 0.2756], ["S", "1b", "1/3", "2/3", 0.4334]], "relaxed_in": "r²SCAN+rVV10", "starting_structure": "a calculated one from the Alexandria database"}, "ground_state": {"method": "r²SCAN+rVV10", "program": "dft", "energy_above_hull_meV_per_atom": 108, "magnetic_order": "none"}, "notes_on_the_results": {"notes": ["In this method it is a semimetal, whose few free carriers depend on how the Fermi level is smeared. Their plasma energy comes out about 0.6 eV (0.7 across c and 0.3 along c), which is too rough to count as a value, and the plasmon gets none either.", "Up to 8 eV, the mean ε₂ of the transitions between bands has local peaks of 14 at 0.6 eV, 4.8 at 1.7 eV, 16 at 3.5 eV and 11 at 4.7 eV. It first reaches 1 at 0.39 eV.", "At 633 nm, depending on the polarisation, it reflects 34% across c and 24% along c, a contrast of 9 points by the unrounded values.", "Between 0.5 and 5 eV, a small sphere of it in water absorbs with its most prominent peak at 0.80 eV, where its cross-section for each volume is 2.8 μm² per μm³ and ε is 6.6 + 9.7i for the polarisation that absorbs most. By 5 eV that cross-section has risen further, to 34. The sphere's plasmon needs ε₁ near −3.5 and a small ε₂.", "From 5.34 eV to 6.81 eV, ε₁ is negative for one polarisation and positive for another, and that is the widest of several such stretches. But to count as hyperbolic it has to be larger in size than ε₂ in both, and no such range is 0.05 eV wide. Within that stretch it comes nearest at 6.24 eV, where ε is −2.6 + 7.0i across c and 5.0 + 10i along c.", "The remaining notes are on the crystal's structure and ground state.", "The ground state's bands, in r²SCAN+rVV10, touch or overlap only slightly, and that functional can close a real gap."]}, "run_times": {"this_property": ["r²SCAN+rVV10 single point with independent-particle optics (9 atoms, 441 k-points, 115 bands, k·p interpolation between the k-points): 60 s on 4 vCPUs (AMD EPYC)."]}}